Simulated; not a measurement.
{"title": "Selective deposition: the packing of a layer of pyridine on amorphous Al₂O₃ with 7.2 OH per nm²", "series": [{"series": "Selective deposition: a layer of pyridine on each surface", "what_changes": "the surface"}, {"series": "Selective deposition: a layer of each inhibitor on amorphous Al₂O₃ with 7.2 OH per nm²", "what_changes": "the inhibitor"}], "layer": "a layer of whole pyridine molecules", "equation": "pyridine → pyridine*", "notation": "A star marks what is bound to the surface.", "method": {"slab": "The slab was cut from a glass that the learned potential PET-MAD-S 1.6 quenched from the melt, and that r²SCAN+rVV10 relaxed to zero stress. Its lower part is held, and carries three split water molecules. That potential placed the water, and annealed the slab, and r²SCAN+rVV10 then chose among several forms. For this record DFT relaxed all but the 52 held atoms of the slab's 111 (Al₃₆H₁₄O₆₁), in a periodic cell of 10.36 by 10.70 Å at 90° (1.11 nm²) that is 30 Å high.", "dft": "Plane-wave PAW DFT, with a cutoff of 540 eV (around which the plane waves fade out), the Γ point alone, Gaussian smearing of 0.01 eV and a dipole correction. Each gas is one molecule in a box, at the same cutoff. Structures were converged on r²SCAN+rVV10's own forces, nearly always to 0.04 eV/Å, and to 0.1 unless a doubt says otherwise, by our optimiser, in which a learned potential only chooses the next point. Each energy is then a single point with a search for lower electronic states, magnetic ones included. The values in HSE06-D3(BJ), optB88-vdW, rev-vdW-DF2 and ωB97M-V are such single points on r²SCAN+rVV10's structures, and not those methods' own minima or saddles.", "form": "Its form is the adsorbed molecule's, with no further reaction.", "search": "Molecules were added one at a time, from 213 starts in all, which the potential PET-MAD (PET-MAD-S 1.6, learned from r²SCAN without spin), with D3(BJ) added, relaxed and ranked. The molecules could change their sites, and evenly spaced starts were tried too. The best were also annealed from 450 K with a second learned potential. At each listed coverage DFT took a few steps from the best few of each search, and relaxed the lowest. A lower packing may exist."}, "known_errors": ["This method's transition states missed our check against measurements: r²SCAN+rVV10 put 18 of 19, mostly of small molecules on silicon and metals, lower against the gas than experiments do, and was off by 0.38 eV on average (76% of their mean size, or 3.7 decades in a rate at 250 °C), and rev-vdW-DF2 by 0.30 eV (59%). A second check judged r²SCAN+rVV10's mean errors by pass marks that we fixed beforehand. Its measurements are mostly of small molecules, and its desorptions mostly of weakly bound ones, near 200 K. The 55 free-energy barriers to desorption from metals were 22% off, mostly too high, which passes, but is no better than guessing one value for all (rev-vdW-DF2 was 30% off, mostly too low, and misses). Without Au and Ag r²SCAN+rVV10's error is 32%, which would miss. The 31 on bare oxides and graphite were 18% off, which passes (rev-vdW-DF2 was 29% off, and misses). The 20 prefactors of desorption were 1.5 decades off, mostly too high, which only just passes, but is no better than guessing one value for all. The 16 free-energy barriers to a first reaction on metals were 26% off, mostly too low, which misses (rev-vdW-DF2 was 26% off, mostly too low, and misses). The 14 free-energy barriers to a layer's decomposition on metals were 51% off, mostly too high, which misses, and is no better than guessing one value for all (rev-vdW-DF2 was 50% off, and misses). The worst was four times too high, in a perfect layer that left its fragments no free site, and 3 more layers gave no value. The 10 chances that a precursor reacts at a collision were 4.2 decades off, too high in 8, which misses, and is no better than guessing one value for all (rev-vdW-DF2 was 4.0 decades off, too high in 8, and misses). About half of those references are our estimates from the dose that saturates a face, whereas the calculation is for its best site. The 12 chances that H₂ or CH₄ reacts at a collision with a metal were 1.6 decades off, too high in 12, which passes (rev-vdW-DF2 was 1.0 decades off, too high in 10, and passes). The 43 full layers' densities were 27% off, which misses. On metals the outcome was right for 42 of 43 molecules that react on heating, and 18 of 27 that leave whole, which misses. Another 5 of its slowest cases hadn't ended. No rate was checked for a precursor of Mo, Ru or Hf, on a native oxide, or for any precursor on a layer.", "Of 30 random early layers that were searched again, twice as hard and from another seed, 28 (nine on conductors) were compared in r²SCAN+rVV10, as the other two had since been given another form. The full layer's count changed in 10 (36%), by one molecule in seven and by two in three, so its density is rough. At the same coverage the mean energy of adding moved by 0.05 eV on average (4% of its mean size), either way. The first molecule's moved by over 0.1 eV in five, and by 0.69 eV (32%) at most.", "This is one patch of 1.1 nm² of one glass, whose sites differ from each other and from other patches'.", "Every molecule takes one form, that of the first on the clean face, and counts only if it lies about as close to the face as that. Later reactions, such as further bonds to the face or cross-links, are left out, as are the barriers to adding each molecule. The cell holds a whole number of molecules, so the density comes in steps of 0.90 per nm². A real layer has disorder and gaps that so small a cell can't show.", "Energies are electronic ones, extrapolated to no smearing, with no zero-point, thermal or entropy terms and no spin–orbit coupling. They hold for this slab and coverage, and the slab's size wasn't varied for this case.", "These are calculated steps on ideal slabs, and no forecast of whether or where a film grows, even where the methods agree. A rule that we built on such steps called 22 of 50 published cases of selective deposition rightly (44%), where always saying “no selectivity” gets 25.", "The Al₂O₃ slab isn't in its lowest form. The values here count from the slab as it was prepared, unless they say otherwise."], "doubts": ["Some of these results are doubtful; see the notes after them."], "coverages": {"about": "An energy of adding is the equation's, for each molecule that was added since the row before, and is negative where that is favourable. Heights are those of each molecule's top atom above the clean face's four highest heavy atoms. The hidden share and the widest opening (a circle's diameter) are of the molecules' van der Waals spheres, seen from straight above. The spacing is the mean distance to the nearest molecule's foot. Charges are Bader's, for each molecule's largest fragment. All but the energies are r²SCAN+rVV10's.", "in_order": [{"molecules": 0, "per_nm2": 0.0, "protons_on_the_face": {"O–H": 8}, "dipole_e_Å": -0.24, "levels_from_the_vacuum_eV": {"highest_filled": -6.73, "lowest_empty": -2.13}}, {"molecules": 1, "per_nm2": 0.9, "is": "the full layer", "energy_of_adding_eV": {"r²SCAN+rVV10": -1.46, "rev-vdW-DF2": -1.35, "optB88-vdW": -1.49, "HSE06-D3(BJ)": -1.44, "ωB97M-V": -1.48}, "bonds_to_the_face": {"N–Al": {"for_each_molecule": 1.0, "mean_Å": 2.04}}, "heights_Å": [4.3], "spacing_Å": 10.4, "hidden_share": 0.2, "widest_opening_Å": 8.3, "charge_e": 0.01, "protons_on_the_face": {"O–H": 8}, "dipole_e_Å": 0.42, "levels_from_the_vacuum_eV": {"highest_filled": -5.7, "lowest_empty": -2.05}}, {"molecules": 2, "per_nm2": 1.8, "is": "one more than the full layer", "bonds_to_the_face": {"N–Al": {"for_each_molecule": 1.0, "mean_Å": 2.15}}, "heights_Å": [3.7, 4.3], "spacing_Å": 4.9, "hidden_share": 0.38, "widest_opening_Å": 6.9, "charge_e": 0.0, "protons_on_the_face": {"O–H": 8}, "dipole_e_Å": 0.73, "levels_from_the_vacuum_eV": {"highest_filled": -5.16, "lowest_empty": -1.89}}]}, "full_layer": {"criterion": "By our own criterion the layer is full once further molecules would each gain over 0.5 eV less than the first, on average. That is the least limit that we use.", "molecules": 1, "per_nm2": 0.9, "count_by_each_method_among_the_listed_coverages": {"r²SCAN+rVV10": 1, "rev-vdW-DF2": 1, "optB88-vdW": 1, "HSE06-D3(BJ)": 2, "ωB97M-V": 1}}, "values": [{"quantity": "the energy of adding the first molecule", "eV": {"r²SCAN+rVV10": -1.46, "rev-vdW-DF2": -1.35, "optB88-vdW": -1.49, "HSE06-D3(BJ)": -1.44, "ωB97M-V": -1.48}, "agreement": "The slab's 5 methods with dispersion agree on the sign, and span 0.14 eV, or 10% of r²SCAN+rVV10's value."}], "desorption": {"about": "Rates are by transition-state theory, from each named method's energies on r²SCAN+rVV10's structures, with a value for each temperature. The spread is the range of the methods' logarithms. rev-vdW-DF2 and optB88-vdW are close kin, so their agreement shows little. Gases are ideal, with their translation, rigid rotation, symmetry number and spin. Calculated vibrations are r²SCAN+rVV10's harmonic ones, of the whole molecule and of the surface's light atoms that it engages. A small imaginary one counts as real, and any under 50 cm⁻¹ is raised to that. Every site is taken to cover 0.2 nm², to match the calculated one, to ignore its neighbours and to trap each molecule that strikes it while it's empty. Desorption follows from that by detailed balance. “At once” marks a constant over kT/h, about 10¹³ s⁻¹, where this theory fails and no spread is given. Tunnelling, other conformers and a weakly bound molecule's free gliding are left out, so the spread isn't the whole error. These are single steps on an ideal face, and not rates of growth. The rates below, of a molecule alone and from the full layer, both take the vibrations of a lone molecule on the clean face.", "celsius": [150, 250, 350, 450], "log10_per_second_alone": {"r²SCAN+rVV10": [1.4, 4.4, 6.5, 7.9], "rev-vdW-DF2": [2.7, 5.4, 7.3, 8.6], "optB88-vdW": [1.0, 4.1, 6.2, 7.7], "HSE06-D3(BJ)": [1.6, 4.6, 6.6, 8.0], "ωB97M-V": [1.1, 4.2, 6.3, 7.7], "spread": [1.7, 1.3, 1.1, 0.9]}}, "structure": {"about": "The full layer as r²SCAN+rVV10 relaxed it, in Å, without the hydrogens on carbon. The vacuum lies along +z.", "cell_in_the_plane": [[10.36, 0.0], [-0.07, 10.7]], "molecules": ["C 6.20 5.61 20.01; C 7.26 4.83 19.57; C 7.62 4.87 18.23; N 6.96 5.64 17.34; C 5.95 6.40 17.77; C 5.54 6.41 19.09"], "atoms_of_the_face_that_they_are_bonded_to": "Al 7.59 5.64 15.40"}, "notes_on_the_results": {"doubts": ["The layer that we call full hides 20% of the face, not counting the face's own groups, and has an opening 8.3 Å wide. One more molecule can be added, and only our criterion on its energy stops the layer there."]}, "run_times": ["search for a layer's packing with the learned potential PET-MAD and D3(BJ), 4 runs (122 to 155 atoms): 535 to 823 s each on 32 vCPUs (AMD EPYC).", "r²SCAN+rVV10 relaxation, with the learned potential PET-MAD choosing the steps, 2 runs (111 atoms): 24 to 37 s each on 16 vCPUs (AMD EPYC).", "r²SCAN+rVV10 single point, with a search for lower electronic states, 5 runs (111 to 144 atoms): 40 to 64 s each on 16 vCPUs (AMD EPYC).", "anneals by molecular dynamics, and relaxations with a learned potential, and not DFT, 3 runs (122 to 144 atoms): 172 to 186 s each on one shared H100.", "r²SCAN+rVV10 start of a relaxation, with the learned potential PET-MAD choosing the steps, 15 runs (122 to 144 atoms): 26 to 58 s each on 16 vCPUs (AMD EPYC).", "r²SCAN+rVV10 relaxation of a molecule in the DFT code, with the learned potential PET-MAD choosing the steps (11 atoms): 25 s on 8 vCPUs (AMD EPYC).", "r²SCAN+rVV10 single point of a molecule in the DFT code, with a search for lower electronic states (11 atoms): 41 s on 8 vCPUs (AMD EPYC).", "rev-vdW-DF2 single point, with a search for lower electronic states, 4 runs (111 to 133 atoms): 30 to 41 s each on 16 vCPUs (AMD EPYC).", "optB88-vdW single point, with a search for lower electronic states, 4 runs (111 to 133 atoms): 27 to 32 s each on 16 vCPUs (AMD EPYC).", "HSE06-D3(BJ) single point, with a search for lower electronic states, 4 runs (111 to 133 atoms): 13 to 17 s each on one H200.", "ωB97M-V single point, with a search for lower electronic states, 4 runs (111 to 133 atoms): 20 to 32 s each on one H200.", "rev-vdW-DF2 single point of a molecule in the DFT code, with a search for lower electronic states (11 atoms): 12 s on 8 vCPUs (AMD EPYC).", "optB88-vdW single point of a molecule in the DFT code, with a search for lower electronic states (11 atoms): 18 s on 8 vCPUs (AMD EPYC).", "HSE06-D3(BJ) single point of a molecule in the DFT code, with a search for lower electronic states (11 atoms): 22 s on 8 vCPUs (AMD EPYC).", "ωB97M-V single point of a molecule in the DFT code, with a search for lower electronic states (11 atoms): 46 s on 8 vCPUs (AMD EPYC)."]}